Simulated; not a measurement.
{"formula": "Na3RhF7", "space_group": "Cm", "property": "effective masses", "method": {"name": "r²SCAN without spin–orbit coupling or phonons, as the bare bands' conductivity masses, averaged over each edge's carriers at 300 K", "program": "The DFT code and BoltzTraP2 26.3.1"}, "notes": ["A carrier's mass is the harmonic mean over directions.", "The distance to the next band is the least at one k-point, among the states within 0.1 eV of the edge.", "A density-of-states mass is that of one band with both spins which would hold as many carriers.", "The moments are held in their order, which a real crystal may have lost at 300 K. Another order, even of nearly the same energy, can halve or double a heavy mass.", "Values are capped at 50 mₑ. A heavier mass is only rough, and the interpolation's noise can make it far too light.", "Coordinates of k are in the reciprocal axes of the conventional cell.", "The remaining notes are on the crystal's structure and ground state.", "r²SCAN can choose the wrong magnetic order, or give one to a crystal that really has none."], "caution": "Some of these results are doubtful; see the notes after them.", "values": {"electron_mass_mₑ": "over 50", "electron_masses_by_direction_mₑ": {"at 15° from the normal to the bc plane": 23, "along b": "over 50", "at 15° from c": "over 50"}, "electron_density_of_states_mass_mₑ": 17, "effective_density_of_conduction_states_at_300_K_per_cm3": 1.7e+21, "conduction_bottom_at": "zone-boundary point k = (0, 1, 0)", "distance_to_the_next_conduction_band_of_its_spin_eV": 2.37, "distance_to_the_conduction_bottom_of_the_other_spin_eV": 2.01, "hole_mass_mₑ": 18, "hole_masses_by_direction_mₑ": {"along b": 13, "at 7° from a": 14, "at 7° from the normal to the ab plane": 49}, "hole_density_of_states_mass_mₑ": 8.5, "effective_density_of_valence_states_at_300_K_per_cm3": 6.2e+20, "valence_top_at": "zone-boundary point k = (0, 1, 0)", "distance_to_the_next_valence_band_of_its_spin_eV": 0.03, "distance_to_the_valence_top_of_the_other_spin_eV": 0.24}, "structure": {"cell": {"a": 7.701, "b": 7.508, "c": 5.856, "beta": 119.06}, "sites": [["Na", "2a", 0, 0, 0], ["Na", "4b", 0.0062, 0.2703, 0.5447], ["Rh", "2a", 0.5017, 0, 0.042], ["F", "2a", 0.3464, 0, 0.2273], ["F", "2a", 0.6624, 0, 0.8647], ["F", "2a", 0.992, 0, 0.6313], ["F", "4b", 0.149, 0.3112, 0.273], ["F", "4b", 0.3524, 0.1838, 0.804]], "relaxed_in": "r²SCAN", "starting_structure": "a calculated one from the Alexandria database"}, "ground_state": {"method": "r²SCAN", "program": "dft", "energy_above_hull_meV_per_atom": 56, "magnetic_order": "ferromagnetic", "kind_of_order_is_decided_in_this_method": false}, "notes_on_the_results": {"notes": ["Electrons, whose edge lies at the zone-boundary point k = (0, 1, 0): 22.7 mₑ at 15° from the normal to the bc plane, 110 along b and 340 at 15° from c, with a harmonic mean of 54. Their density-of-states mass, that of one band with both spins which would hold as many carriers as all their valleys do, is 16.7 mₑ. At the edge's own wavevector, the next band of its spin lies 2.58 eV higher. Among the states within 0.1 eV of the edge, that vertical distance falls to about 2.37 eV. The other spin's edge lies about 2.01 eV higher.", "HSE06 puts the valence top at Γ, so the holes' masses may differ from these.", "The gap of these bands, 0.57 eV, is well under HSE06's, 2.05, so their edges may be other states than the real ones, or have other shapes.", "The remaining notes are on the crystal's structure and ground state.", "The magnetic order is undecided, since the lowest states are too close to rank with confidence.", "The gap depends on the order: in r²SCAN and on the same k-points, another state, with opposed spins and no net moment, has a gap that is 0.06 eV wider.", "Without a U, the gap in r²SCAN of a compound with moments on an open d shell can be several times too narrow.", "The ground state leaves out spin–orbit coupling, which is strong on Rh, and can change or remove the moments, and with them the order and any gap."], "on_the_method": {"known_error": "We have no test on magnets or on bands as narrow as its electrons' and holes', whose masses depend strongly on the functional, and whose real carriers often hop as small polarons."}}, "run_times": {"this_property": ["r²SCAN single point with band energies, 4 runs (11 atoms, 288 k-points, spin-polarised): from 11 s (bands at 97 k-points) to 24 s (bands at 320 k-points) on 16 vCPUs (AMD EPYC), summing to 72 s.", "BoltzTraP2, band interpolation and Boltzmann transport (11 atoms, 7 bands, 258 irreducible k-points): 6 s on 4 vCPUs (Intel Xeon).", "Together these used 20 vCPU-minutes."]}}